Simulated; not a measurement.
{"formula": "V5Ga2C3", "space_group": "R-3m", "property": "orbital make-up of the electronic states", "method": {"name": "r²SCAN, with Löwdin's projections of the states", "program": "our DFT code", "known_error": "In our tests on 61 crystals, our DFT code and VASP agreed within 0.05 eV on a centre and 1 point on a share nine times in ten, but another choice of orbitals often changes a share by 10 to 60% of itself, and typically moves a centre by 0.1 eV, or by 0.3 for an early metal's d and 0.7 for a metal's p."}, "notes": ["Our DFT code projects the states on free atoms' orbitals, made orthogonal by Löwdin's method, and our own script averages over energy, so counts and shares are approximate.", "A shell's centre is the mean energy of the middle 80% of its filled states, over all its element's atoms, and its marks are the means around their 10% and 90% points. Its count includes its share of the bonds, so a formally empty shell has one too.", "Energies are from the Fermi level, and states are counted down to −17 eV. A shell may have gaps between its marks, so its centre is a mean and needn't be a level. Weight in a distant band can pull a mark far out, and the centre too.", "Densities of states are of both spins, and are converged to about 5%, except beside narrow peaks and in dips. Those at the Fermi level are averaged over about 0.1 eV, so beside a steep edge they take in its tail.", "The rest of the states lies in shells that aren't named, such as most elements' outer s, or in no orbital, as between the atoms. Most metals' empty p shells aren't projected on, so their neighbours' counts and shares take in part of that weight."], "values": {"filled_shells": {"V 3d": {"electrons_per_atom": 3.9, "centre_eV": -2.94, "lower_mark_eV": -7.1, "upper_mark_eV": -0.5}, "Ga 4s": {"electrons_per_atom": 1.2, "centre_eV": -6.68, "lower_mark_eV": -9.7, "upper_mark_eV": -3.2}, "Ga 4p": {"electrons_per_atom": 2.3, "centre_eV": -3.58, "lower_mark_eV": null, "upper_mark_eV": -1.5}, "C 2p": {"electrons_per_atom": 3.3, "centre_eV": -4.77, "lower_mark_eV": -6.4, "upper_mark_eV": -3.3}}, "states_at_the_fermi_level_per_eV_per_atom": 0.51, "mean_states_per_eV_per_atom_in_ranges_from_the_fermi_level": {"−1.5 to 0 eV": 0.41, "−0.3 to 0 eV": 0.5, "0 to 0.3 eV": 0.53, "0 to 1.5 eV": 0.91}, "shares_at_the_fermi_level_percent": {"V 3d": 92, "Ga 4p": 3, "C 2p": 3, "the rest": 2}, "states_at_the_fermi_level_per_eV_per_atom_of_its_element": {"V 3d": 0.94, "Ga 4s": 0.003, "Ga 4p": 0.078, "C 2p": 0.052}}, "structure": {"cell": {"a": 2.919, "c": 45.544}, "sites": [["V", "3a", 0, 0, 0], ["V", "6c", 0, 0, 0.1908], ["V", "6c", 0, 0, 0.2831], ["Ga", "6c", 0, 0, 0.0965], ["C", "3b", 0, 0, 0.5], ["C", "6c", 0, 0, 0.3604]], "relaxed_in": "r²SCAN", "starting_structure": "a calculated one, made by putting other elements into a structure from the Materials Project or the Crystallography Open Database and relaxing it with the learned potential PET-OMat"}, "ground_state": {"method": "r²SCAN", "program": "our DFT code", "energy_above_hull_meV_per_atom": 0, "magnetic_order": "none"}, "notes_on_the_results": {"notes": ["Part of Ga 4p lies far down, among the s bands, which pull its lower mark down to −8.3 eV, so that isn't given as a value.", "Within 1.5 eV of the Fermi level the density of states, per eV and atom and averaged over about 0.1 eV, is highest (1.64) at the upper end of that range. Within 1.5 eV of the Fermi level it is lowest (0.33) at −1.15 eV."]}, "run_times": {"this_property": ["Our DFT code, r²SCAN single point with density of states (10 atoms, 14×14×14 k-mesh, 26×26×26 k-mesh for the density of states): 44 s on 16 vCPUs (AMD EPYC)."]}}